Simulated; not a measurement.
{"formula": "Ra(IO3)2", "space_group": "C2/c", "property": "electric field gradients and quadrupole couplings", "method": {"name": "r²SCAN", "program": "dft", "known_error": "In our tests on 74 crystals, 83 quadrupole couplings of various elements lay typically 10% from the measured ones, and within 25% four times in five, though small ones can be far off."}, "notes": ["The gradients are for atoms at rest. Vzz is the tensor's principal value of largest size. A coupling is the size of eQVzz/h, for the isotope's tabulated quadrupole moment Q (Stone, IAEA, INDC(NDS)-0833, 2021). A site's number counts its element's sites in the structure's order.", "Spin–orbit coupling is left out, which can move the gradients at and beside I. In our tests it moved some heavy elements' by next to nothing, and Bi's in Bi₂Se₃ by over half.", "We haven't compared a gradient at Ra with measurement, so the known error doesn't cover it.", "The remaining notes are on the crystal's structure and ground state.", "Rough estimates, from structures that learned potentials relaxed, put some other structures of this formula higher, and DFT didn't calculate them.", "Nearly all the compounds of Ra from which the hull is built are copies of like elements' compounds, so a missing competing phase is likelier than usual.", "The gap in r²SCAN is typically 20 to 30% too narrow, by our tests."], "caution": "Some of these results are doubtful; see the notes after them.", "values": {"sites": {"Ra": {"Vzz_1e21_V_per_m2": -18.3, "asymmetry": 0.91}, "I": {"Vzz_1e21_V_per_m2": -54.2, "asymmetry": 0.06, "Vzz_axis": "at 60° to its shortest bond (to O)", "isotope": "127I", "quadrupole_coupling_size_MHz": 902, "highest_NQR_line_MHz": 271}, "O1": {"Vzz_1e21_V_per_m2": 14.4, "asymmetry": 0.16, "isotope": "17O", "quadrupole_coupling_size_MHz": 8.9, "highest_NQR_line_MHz": 2.66}, "O2": {"Vzz_1e21_V_per_m2": 14.1, "asymmetry": 0.1, "isotope": "17O", "quadrupole_coupling_size_MHz": 8.72, "highest_NQR_line_MHz": 2.61}, "O3": {"Vzz_1e21_V_per_m2": 14.4, "asymmetry": 0.06, "isotope": "17O", "quadrupole_coupling_size_MHz": 8.89, "highest_NQR_line_MHz": 2.67}}}, "structure": {"cell": {"a": 12.823, "b": 8.033, "c": 8.751, "beta": 128.96}, "sites": [["Ra", "4e", 0, 0.1299, 0.25], ["I", "8f", 0.18, 0.4717, 0.686], ["O", "8f", 0.0809, 0.3401, 0.0763], ["O", "8f", 0.1527, 0.0603, 0.6578], ["O", "8f", 0.1823, 0.4041, 0.4904]], "relaxed_in": "r²SCAN", "starting_structure": "a guess, made by putting other elements into another crystal's structure, with its cell estimated from like compounds, by learned potentials and a fit to DFT's volumes"}, "ground_state": {"method": "r²SCAN", "program": "dft", "energy_above_hull_meV_per_atom": 0, "magnetic_order": "none"}, "notes_on_the_results": {"notes": ["Among the atoms of I, Vzz lies along 2 different directions.", "By Löwdin's projections, I's p orbital along the axis of Vzz holds 1.19 electrons, and the two across it 0.84 each on average. These counts move charge from anions to cations, so they compare only between sites with like neighbours, and to about 0.03 electron. In our tests such counts followed large changes of a gradient, but not always those of about 10%.", "Where the asymmetry is near 1, Vzz's sign and axis say little."]}, "run_times": {"this_property": ["r²SCAN single point with electric field gradients (18 atoms, 5×5×5 k-mesh): 8 s on 16 vCPUs (AMD EPYC).", "r²SCAN single point (18 atoms, 5×5×5 k-mesh): 18 s on 16 vCPUs (Intel Xeon).", "Together these used 6.9 vCPU-minutes."]}}